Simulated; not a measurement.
{"formula": "C2H20CdN6O12S2", "space_group": "P-1", "property": "Bader charges", "method": {"name": "r²SCAN+rVV10, with Bader's analysis of the density", "program": "our DFT code", "known_error": "In our tests on over 100 crystals, our DFT code's and VASP's mean charges of an element differed by 0.01 e in the median, and by about 0.3 e at most, in perchlorates, where our DFT code's match a calculation with all the electrons."}, "notes": ["Sites are numbered by element in the order of the structure's list, and are given only where an element's atoms differ by 0.05 e or more.", "A Bader charge is not an oxidation state: in a salt it's usually smaller, and in an alloy it also counts how the atoms share the space.", "Our own script averages the atoms' charges, and gives any maximum of the density on a bond between two like atoms of a non-metal or metalloid to those atoms.", "The remaining notes are on the crystal's structure and ground state.", "In a crystal of molecules, the gap in r²SCAN+rVV10 was typically 35 to 45% narrower than by G₀W₀ in our tests."], "caution": "The crystal's structure or ground state is in some doubt; see the notes after the results.", "values": {"mean_charges_e": {"Cd": 1.47, "C": 1.84, "O": -1.37, "N": -1.32, "H": 0.55, "S": 4.07}, "charges_of_unlike_sites_e": {"O1": -1.26, "O2": -1.42, "O3": -1.43, "O4": -1.43, "O5": -1.27, "O6": -1.42, "H1": 0.64, "H2": 0.64, "H3": 0.51, "H4": 0.48, "H5": 0.51, "H6": 0.49, "H7": 0.49, "H8": 0.49, "H9": 0.64, "H10": 0.65}, "mean_basin_volumes_Å3": {"Cd": 14.7, "C": 4.0, "O": 16.6, "N": 15.5, "H": 2.3, "S": 3.6}}, "structure": {"cell": {"a": 6.304, "b": 6.446, "c": 9.748, "alpha": 89.82, "beta": 97.56, "gamma": 110.19}, "sites": [["Cd", "1a", 0, 0, 0], ["C", "2i", 0.2228, 0.8421, 0.4893], ["O", "2i", 0.0386, 0.3276, 0.1064], ["O", "2i", 0.1501, 0.1529, 0.8086], ["O", "2i", 0.3244, 0.3905, 0.6327], ["O", "2i", 0.3251, 0.5488, 0.8581], ["O", "2i", 0.345, 0.0496, 0.132], ["O", "2i", 0.4393, 0.6741, 0.1672], ["N", "2i", 0.1946, 0.8202, 0.6221], ["N", "2i", 0.2444, 0.0333, 0.4309], ["N", "2i", 0.2242, 0.6682, 0.4158], ["H", "2i", 0.0814, 0.6091, 0.8905], ["H", "2i", 0.1849, 0.4506, 0.1153], ["H", "2i", 0.1608, 0.9357, 0.6774], ["H", "2i", 0.1876, 0.6768, 0.6664], ["H", "2i", 0.2676, 0.1681, 0.4928], ["H", "2i", 0.2659, 0.0491, 0.3295], ["H", "2i", 0.2449, 0.5429, 0.4726], ["H", "2i", 0.2959, 0.693, 0.3269], ["H", "2i", 0.4078, 0.9295, 0.135], ["H", "2i", 0.4698, 0.1924, 0.1295], ["S", "2i", 0.34, 0.3564, 0.7827]], "relaxed_in": "r²SCAN+rVV10", "starting_structure": "a measured one from the Crystallography Open Database"}, "ground_state": {"method": "r²SCAN+rVV10", "program": "our DFT code", "energy_above_hull_meV_per_atom": 40, "magnetic_order": "none"}, "notes_on_the_results": {"notes": ["The remaining notes are on the crystal's structure and ground state.", "Learned potentials relaxed some other structures of this formula and put them higher, and DFT didn't calculate them, so one may still be lower."]}, "run_times": {"this_property": ["Our DFT code, r²SCAN+rVV10 single point with Bader charges (43 atoms, 120 k-points): 35 s on 16 vCPUs (AMD EPYC)."]}}